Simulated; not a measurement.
{"material": "amorphous SiO₂/largely crystalline HfO₂ with an oxide layer of 50% Ce and 50% Y", "family": "dipole layers between amorphous silica and largely crystalline hafnia", "design": {"dopant": "Y", "codopant": "Ce", "share": 50}, "added_cations_1e14_per_cm2": {"Ce": 3.63, "Y": 3.63}, "method": "Learned potentials made this structure. NEP89 quenched the two films, and PET-MAD relaxed them, and then, with every mass set to 25 u, melted the middle of the stack at 5000 K, held it at 3200 K for 4.5 ps, cooled it to 1400 K in 9 ps and then to 100 K, and relaxed it. r²SCAN at 500 eV (PAW, Γ point, dipole correction) then relaxed it for up to 12 steps, towards 0.12 eV/Å. Atoms tagged 0 stayed where the potentials put them, and those tagged 2 moved as one body. The undoped stacks' and crystalline oxides' values were calculated beforehand in the DFT code, with the same PAW files. A threshold shift is the vacuum step of a blank, which is the same stack with a layer of HfO₂, less this stack's.", "check_against_measurements": "This method missed its check: for six elements, differences between mean shifts were 0.32 V off, where 0.25 was allowed and predicting no change gives 0.44. That supports a large change's direction, and not its size. The other quantities are unchecked. No measured shift was compared for Ce. Measured with Y alone, in other stacks: −0.14 V for 0.1 nm of its oxide, and −0.22 V for 0.7 nm (Zheng et al., IEEE Transactions on Electron Devices, 2022).", "limits": "There is no silicon channel, gate metal or fixed charge, and the layer was put at the interface by hand. The potentials have no explicit long-range electrostatics. PET-MAD's energies favour large dipoles more than r²SCAN's do, so it probably exaggerates differences between layers. The slab's free faces can set its gap. The melt's height is fixed by an assumed volume for each oxide, which the added thickness mostly repeats.", "note": "This is one small glass. Its step scatters from glass to glass by 0.6 to 1.2 V, depending on the layer, so only the mean of many is a prediction. A state's shares are as the DFT code divides it among the atoms, and another division would give other shares.", "zero_of_the_shifts": "The blank only adds HfO₂ to HfO₂, which should shift nothing, yet its vacuum step lies 0.26 ± 0.05 V from that of the stack with no layer, for an unknown cause. So the zero of these shifts is unsure by about that much, and those from the blank were mostly more negative than the measured ones.", "threshold_shift_of_all_cells_V": {"mean": -0.413, "standard_error": 0.062, "cells": 125, "mean_from_the_stack_with_no_layer": -0.145}, "r2SCAN": {"vacuum_step_hafnia_less_silica_eV": -1.466, "slab_gap_eV": 1.023, "highest_filled_state_shares": {"O": 0.94, "Si": 0.02, "Hf": 0.02, "Y": 0.01, "Ce": 0.02}, "lowest_empty_state_shares": {"O": 0.03, "Si": 0.0, "Hf": 0.0, "Y": 0.0, "Ce": 0.96}, "threshold_shift_V": -0.122, "largest_force_left_eV_per_angstrom": 0.112, "dopants": {"Ce": {"effective_coordination_number": 4.85, "oxygen_bond_angstrom": 2.237, "share_of_its_oxygens_on_Si": 0.43, "share_of_its_oxygens_on_Hf": 0.52}, "Y": {"effective_coordination_number": 5.53, "oxygen_bond_angstrom": 2.277, "share_of_its_oxygens_on_Si": 0.38, "share_of_its_oxygens_on_Hf": 0.52}}, "Si_O_Si_bridges": 42, "oxygens_on_one_Si": 13, "O_O_bonds": 0}, "structure_from_the_learned_potentials": {"cell_angstrom": [10.5, 10.5, 29.0], "elements": "O Si O O Si O O O O O O O Si Si O O Si Si O O Si O O O O O O Si Si O Si Si O Si Si Si O Si O O O Si Si O O O O O Si Si O O Si Si O O O O O O Si O O O O Si O O O O Si O O O O Hf O O Hf O O O O O O O Hf O O O O O O Hf O O O O Hf O O O Hf Hf O O Hf Hf O O O O O O O O Hf O Hf O Hf Hf O Hf O Hf O Hf O Hf Hf O Hf O O Hf O Hf Hf O O Hf O Hf Y Ce O O O Y O Ce O O O O O O O O O O Y Y Ce Ce", "tags": "1110101000100111000001001001111110110001010111110001001000010100101100101222221122111122212121221122121111222111111212221222212121112121222112111111111111111111111111", "positions_angstrom": [[2.471, 5.391, 9.914], [4.24, 4.659, 14.575], [10.493, 1.316, 10.136], [10.174, 3.996, 5.031], [7.807, 0.889, 12.818], [6.128, 1.006, 5.509], [8.582, 0.197, 11.581], [4.032, 7.667, 8.132], [0.287, 7.834, 7.347], [8.171, 8.088, 7.696], [6.551, 7.465, 20.087], [9.475, 1.37, 5.422], [5.433, 10.312, 6.403], [3.108, 4.011, 9.34], [9.61, 9.201, 9.675], [4.758, 6.128, 14.129], [9.619, 8.668, 8.097], [2.504, 10.096, 6.665], [2.319, 4.42, 5.409], [2.261, 8.677, 5.862], [0.765, 8.012, 5.802], [6.842, 6.634, 9.782], [1.303, 0.606, 6.292], [10.314, 9.224, 5.191], [2.147, 6.4, 12.376], [5.412, 8.695, 6.085], [7.575, 3.194, 5.333], [2.955, 6.517, 10.967], [4.978, 0.379, 10.943], [4.291, 3.675, 10.416], [6.16, 6.042, 11.159], [9.236, 0.292, 10.091], [10.156, 3.987, 9.597], [4.936, 7.294, 6.828], [5.132, 3.157, 11.774], [0.609, 2.835, 10.303], [6.409, 2.52, 7.635], [6.594, 1.3, 8.696], [6.242, 6.45, 7.275], [1.996, 2.838, 9.417], [8.523, 5.543, 8.255], [4.504, 7.588, 17.046], [10.264, 0.127, 6.076], [8.103, 1.017, 9.173], [2.627, 4.487, 14.808], [5.777, 10.035, 12.004], [6.309, 4.418, 11.567], [8.619, 9.457, 19.142], [9.132, 2.937, 5.739], [0.816, 5.0, 5.663], [6.099, 10.469, 7.886], [4.702, 4.27, 16.089], [6.217, 2.586, 6.01], [9.75, 4.507, 8.129], [2.564, 7.95, 10.279], [9.269, 3.171, 7.343], [0.504, 5.069, 7.261], [4.152, 6.164, 5.951], [0.719, 6.55, 5.099], [4.276, 9.833, 9.966], [3.755, 4.588, 6.182], [4.579, 6.463, 11.136], [2.544, 9.824, 8.257], [3.454, 4.271, 7.746], [4.242, 1.59, 11.863], [7.463, 6.754, 8.268], [5.733, 1.494, 10.012], [8.385, 3.469, 17.803], [3.888, 0.28, 6.262], [4.923, 3.544, 5.683], [3.374, 8.78, 9.158], [9.679, 10.195, 7.539], [0.055, 1.078, 16.786], [2.813, 2.512, 21.949], [0.087, 2.504, 22.144], [4.217, 7.753, 22.439], [2.845, 0.755, 23.9], [8.097, 0.755, 23.901], [6.423, 4.316, 17.151], [9.331, 4.978, 13.84], [0.081, 6.0, 22.148], [8.091, 4.254, 23.915], [1.787, 3.473, 18.089], [9.921, 9.013, 16.985], [4.256, 9.01, 13.994], [0.398, 6.145, 17.875], [9.464, 4.25, 22.44], [2.841, 4.252, 23.91], [0.406, 0.749, 23.959], [3.222, 6.965, 16.249], [2.804, 5.998, 21.952], [7.907, 0.152, 16.532], [8.054, 5.998, 21.954], [8.089, 6.181, 19.746], [8.063, 2.514, 21.954], [0.087, 9.498, 22.14], [6.212, 9.809, 18.235], [3.96, 7.795, 20.406], [1.554, 2.503, 23.532], [8.094, 7.751, 23.905], [0.961, 9.379, 14.273], [5.652, 7.758, 23.969], [7.762, 8.728, 17.218], [3.066, 9.51, 19.602], [0.199, 4.189, 16.14], [8.169, 6.764, 17.823], [4.217, 4.254, 22.439], [6.806, 2.506, 23.536], [5.333, 9.503, 22.147], [4.68, 0.741, 15.942], [9.141, 4.351, 20.319], [6.823, 2.686, 15.773], [9.686, 7.295, 20.335], [4.164, 4.206, 20.334], [4.197, 0.598, 20.272], [0.402, 7.752, 23.964], [1.952, 5.298, 16.762], [5.657, 0.754, 23.962], [9.469, 7.749, 22.436], [5.65, 4.254, 23.968], [1.044, 6.73, 19.593], [4.223, 0.756, 22.435], [2.842, 7.751, 23.907], [6.801, 6.003, 23.539], [5.338, 2.507, 22.146], [6.191, 1.08, 17.014], [5.33, 6.006, 22.153], [6.88, 9.642, 20.091], [2.811, 9.502, 21.951], [4.754, 6.052, 19.717], [7.858, 2.805, 19.701], [5.224, 6.281, 17.799], [1.553, 9.499, 23.532], [6.626, 4.745, 19.369], [8.063, 9.502, 21.952], [10.359, 2.847, 17.59], [0.399, 4.25, 23.966], [9.474, 0.75, 22.434], [6.804, 9.503, 23.534], [1.865, 0.604, 18.999], [9.622, 1.647, 19.265], [1.55, 5.998, 23.536], [7.053, 1.058, 20.21], [10.414, 10.276, 18.452], [4.995, 0.625, 13.848], [7.725, 3.738, 14.042], [0.845, 3.284, 11.817], [0.958, 6.472, 15.142], [6.94, 6.799, 12.361], [9.398, 6.228, 15.949], [5.81, 8.146, 16.236], [3.305, 2.438, 19.373], [7.262, 10.322, 13.931], [6.641, 2.08, 12.555], [7.38, 5.237, 15.635], [8.248, 8.1, 15.236], [2.782, 5.95, 18.817], [5.721, 2.583, 18.294], [3.836, 8.742, 17.965], [8.903, 1.732, 13.722], [4.689, 3.554, 13.381], [1.22, 8.657, 19.312], [9.552, 10.27, 15.102], [0.943, 4.716, 13.39], [2.352, 7.962, 14.255], [6.27, 7.901, 14.009]]}, "structure_after_r2SCAN": {"cell_angstrom": [10.5, 10.5, 29.0], "elements": "O Si O O Si O O O O O O O Si Si O O Si Si O O Si O O O O O O Si Si O Si Si O Si Si Si O Si O O O Si Si O O O O O Si Si O O Si Si O O O O O O Si O O O O Si O O O O Si O O O O Hf O O Hf O O O O O O O Hf O O O O O O Hf O O O O Hf O O O Hf Hf O O Hf Hf O O O O O O O O Hf O Hf O Hf Hf O Hf O Hf O Hf O Hf Hf O Hf O O Hf O Hf Hf O O Hf O Hf Y Ce O O O Y O Ce O O O O O O O O O O Y Y Ce Ce", "tags": "1110101000100111000001001001111110110001010111110001001000010100101100101222221122111122212121221122121111222111111212221222212121112121222112111111111111111111111111", "positions_angstrom": [[2.448, 5.362, 9.878], [4.325, 4.914, 14.38], [10.479, 1.319, 10.175], [10.174, 3.996, 5.031], [7.727, 1.186, 12.718], [6.128, 1.006, 5.509], [8.524, 0.27, 11.622], [4.032, 7.667, 8.132], [0.287, 7.834, 7.347], [8.171, 8.088, 7.696], [6.769, 7.886, 19.729], [9.475, 1.37, 5.422], [5.433, 10.312, 6.403], [3.095, 3.988, 9.312], [9.581, 9.22, 9.687], [4.927, 6.311, 13.86], [9.619, 8.668, 8.097], [2.504, 10.096, 6.665], [2.319, 4.42, 5.409], [2.261, 8.677, 5.862], [0.765, 8.012, 5.802], [6.824, 6.726, 9.746], [1.303, 0.606, 6.292], [10.314, 9.224, 5.191], [2.156, 6.425, 12.294], [5.412, 8.695, 6.085], [7.575, 3.194, 5.333], [2.919, 6.525, 10.88], [4.924, 0.385, 10.933], [4.319, 3.683, 10.342], [6.127, 6.158, 11.099], [9.216, 0.305, 10.122], [10.153, 3.98, 9.6], [4.936, 7.294, 6.828], [5.15, 3.21, 11.695], [0.614, 2.833, 10.308], [6.409, 2.52, 7.635], [6.594, 1.3, 8.696], [6.242, 6.45, 7.275], [1.989, 2.811, 9.404], [8.523, 5.543, 8.255], [4.626, 8.006, 16.652], [10.264, 0.127, 6.076], [8.092, 1.04, 9.202], [2.722, 4.788, 14.645], [5.786, 10.064, 11.982], [6.287, 4.558, 11.483], [8.786, 9.872, 18.759], [9.132, 2.937, 5.739], [0.816, 5.0, 5.663], [6.099, 10.469, 7.886], [4.775, 4.615, 15.926], [6.217, 2.586, 6.01], [9.75, 4.507, 8.129], [2.462, 7.935, 10.2], [9.269, 3.171, 7.343], [0.504, 5.069, 7.261], [4.152, 6.164, 5.951], [0.719, 6.55, 5.099], [4.227, 9.769, 10.035], [3.755, 4.588, 6.182], [4.55, 6.572, 11.028], [2.544, 9.824, 8.257], [3.454, 4.271, 7.746], [4.182, 1.613, 11.812], [7.463, 6.754, 8.268], [5.659, 1.458, 9.956], [8.534, 3.838, 17.438], [3.888, 0.28, 6.262], [4.923, 3.544, 5.683], [3.35, 8.767, 9.145], [9.679, 10.195, 7.539], [0.248, 1.469, 16.427], [3.044, 2.962, 21.538], [0.318, 2.954, 21.733], [4.448, 8.203, 22.028], [3.076, 1.205, 23.489], [8.328, 1.206, 23.49], [6.561, 4.748, 16.855], [9.367, 5.338, 13.534], [0.312, 6.45, 21.737], [8.322, 4.704, 23.504], [1.945, 3.884, 17.75], [10.094, 9.387, 16.609], [4.208, 9.312, 13.921], [0.497, 6.463, 17.611], [9.695, 4.7, 22.029], [3.072, 4.702, 23.499], [0.637, 1.199, 23.548], [3.368, 7.309, 15.883], [3.035, 6.448, 21.541], [8.138, 0.598, 16.28], [8.285, 6.448, 21.543], [8.309, 6.611, 19.359], [8.294, 2.964, 21.543], [0.318, 9.948, 21.729], [6.354, 10.195, 17.885], [4.195, 8.268, 19.993], [1.785, 2.953, 23.121], [8.324, 8.201, 23.494], [1.044, 9.746, 13.907], [5.883, 8.208, 23.558], [7.894, 9.154, 16.835], [3.248, 9.944, 19.192], [0.307, 4.514, 15.748], [8.316, 7.208, 17.445], [4.448, 4.704, 22.028], [7.036, 2.956, 23.125], [5.564, 9.953, 21.736], [4.726, 1.24, 15.913], [9.368, 4.792, 19.914], [6.896, 3.115, 15.453], [9.871, 7.768, 19.95], [4.35, 4.642, 19.916], [4.4, 1.041, 19.856], [0.633, 8.202, 23.553], [2.103, 5.701, 16.495], [5.888, 1.204, 23.551], [9.7, 8.199, 22.025], [5.881, 4.704, 23.557], [1.218, 7.132, 19.266], [4.454, 1.206, 22.024], [3.072, 8.201, 23.496], [7.032, 6.454, 23.128], [5.569, 2.957, 21.736], [6.403, 1.531, 16.748], [5.561, 6.456, 21.742], [7.057, 10.042, 19.724], [3.042, 9.952, 21.54], [4.967, 6.497, 19.347], [8.052, 3.203, 19.35], [5.388, 6.742, 17.436], [1.784, 9.949, 23.121], [6.811, 5.206, 19.006], [8.294, 9.952, 21.541], [10.521, 3.232, 17.242], [0.63, 4.7, 23.555], [9.705, 1.201, 22.023], [7.034, 9.953, 23.123], [2.071, 1.061, 18.619], [9.8, 2.034, 18.922], [1.78, 6.448, 23.125], [7.234, 1.468, 19.836], [10.575, 10.639, 18.074], [4.875, 0.887, 13.847], [7.677, 4.207, 13.678], [0.882, 3.294, 11.813], [1.057, 6.806, 14.923], [6.999, 6.899, 12.247], [9.488, 6.621, 15.608], [5.946, 8.574, 15.867], [3.52, 2.845, 18.948], [7.097, 10.776, 13.912], [6.555, 2.292, 12.29], [7.468, 5.649, 15.325], [8.367, 8.529, 14.855], [2.941, 6.392, 18.451], [5.931, 3.003, 18.046], [3.938, 9.172, 17.53], [8.838, 2.125, 13.465], [4.658, 3.679, 13.264], [1.404, 9.076, 18.932], [9.747, 10.68, 14.778], [0.954, 4.791, 13.334], [2.347, 8.227, 13.92], [6.332, 8.308, 13.667]]}, "run_times": ["melt and quench of 2 cells with the learned potential PET-MAD, 64 runs (166 atoms): 2,122 to 6,489 s each on 4 vCPUs (AMD EPYC, Intel Xeon).", "r²SCAN relaxation, 128 runs (166 atoms): 437 to 18,633 s each on 16 vCPUs (AMD EPYC, Intel Xeon).", "HSE06 single point, 4 runs (166 atoms): 492 to 839 s each on 16 vCPUs (AMD EPYC)."]}